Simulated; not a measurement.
{"material": "Pnma NiSi(001) on C2 Ni₅Ge₃(001)", "family": "joints between two conductors", "design": {"substrate": "Ni5Ge3", "film": "NiSi", "fit": 1}, "method": "One abrupt interface between two stoichiometric slabs in vacuum, at 0 K, with the film strained to the substrate. Indices are on the axes of each space group's standard setting. Each crystal was relaxed beforehand in r²SCAN+rVV10 in VASP. The learned potential PET-MAD ranked its faces and endings, and with D3 chose the arrangement, and but for magnetic metals and some other magnets set the film's thinning and inner displacements and each slab's far face, which DFT holds as they are. r²SCAN+rVV10 in our DFT code (PAW, 480 eV, dipole correction) relaxed up to 6 Å on each side of the interface, and the same atoms of each slab alone, for up to three pairs of endings. The values are those of the pair with the highest work of separation less the cost of its two cuts, which is the potential's less what the bare slabs gain in DFT.", "check_against_measurements": {"summary": "The works were compared with published values for 30 pairs. The 6 pairs of solid elements, whose values rest on estimated surface energies, were 0.27 J/m² off (root mean square), but the 24 of a metal on a carbide, nitride or boride, mostly measured as liquid drops and then raised by 28% (the median by which the solid metals' calculated surface energies exceed their liquids' measured surface tensions), were 1.3 J/m² too high on average, and their differences hardly beat predicting none (1.15 against 1.26 J/m²). The work functions of 41 faces, nearly all of elements, were 0.31 eV off, and 0.11 eV too low on average. Works between other compounds, and the distance, are unchecked. About a fifth of the library was added after this comparison: most of its magnets, ordered alloys and semimetals, every crystal of over 24 atoms, and those with Pr, Nd or a noble gas.", "properties": {"work of separation": {"bar": "missed, with an error in a change of 1.18 J/m², against a bar of 0.45 and 1.44 for predicting no change", "least_change_taken_as_resolved": "1.45 J/m²"}, "contact potential": {"bar": "missed, with an error in a change of 0.41 eV, against a bar of 0.30 and 0.82 for predicting no change", "least_change_taken_as_resolved": "0.45 eV"}}}, "warnings": ["Nothing tests how far the two crystals would react in time, or whether this interface could be grown. Other faces, endings or oxygen contents can give very different values."], "substrate": {"formula": "Ni5Ge3", "space_group": "C2", "lattice_lengths_A": [10.693, 6.659, 6.286], "face": "(001)", "cells_in_the_ending": 1, "outer_planes_before_relaxing": "Ni, NiGe at 0.4 Å, NiGe at 0.9 Å, Ni at 1.2 Å", "on_the_relaxed_bare_face": "each element's outermost atom lies at a depth of 0.0 Å for Ni and 0.3 Å for Ge", "bare_work_function_eV": 4.74}, "film": {"formula": "NiSi", "space_group": "Pnma", "lattice_lengths_A": [5.109, 3.329, 5.567], "face": "(001)", "cells_in_the_ending": 1, "outer_planes_before_relaxing": "Si, Ni at 0.6 Å, Ni at 1.3 Å, Si at 1.9 Å", "on_the_relaxed_bare_face": "each element's outermost atom lies at a depth of 0.0 Å for Si and 0.5 Å for Ni", "note": "The lattice lengths are the unstrained crystal's, and the bare levels the strained film's.", "bare_work_function_eV": 4.62}, "fit": "2 cells of NiSi(001) on 1 of Ni₅Ge₃(001), with [1-10] along [1-10], in 35.6 Å² and 88 atoms; the film is strained by +4.7% and +0.0% in the plane and −2.1% along its normal", "values": {"work_of_separation_J_per_m2": 3.69, "shortest_distance_across_A": 2.23, "contact_potential_eV": -0.11}, "standard_errors": {}, "definitions": {"work_of_separation_J_per_m2": "The energy to part the interface into two relaxed slabs, with the film still strained.", "shortest_distance_across_A": "The shortest distance between an atom of the substrate and one of the film.", "contact_potential_eV": "The film's work function less the substrate's, on the bare faces that join."}, "search": ["the learned potential PET-MAD, with D3's dispersion, relaxed 48 placings of 3 pairs of endings, and has a work of separation of 3.92 J/m² for this one", "Ni₅Ge₃ ends, before relaxing and in one cell of its face, in Ni, NiGe at 0.4 Å, NiGe at 0.9 Å, Ni at 1.2 Å", "NiSi ends, before relaxing and in one cell of its face, in Si, Ni at 0.6 Å, Ni at 1.3 Å, Si at 1.9 Å"], "other_endings": ["in the same DFT with Ni₅Ge₃ ending in Ni, NiGe at 0.4 Å, NiGe at 0.9 Å, Ni at 1.3 Å, which ranks 0.00 J/m² behind: contact potential −0.11 eV and work of separation 3.68 J/m², with a bare work function of 4.73 eV for Ni₅Ge₃ and Si–Ni nearest across (its joined cell's furthest atom, of Ni, moved 0.80 Å)", "in the same DFT with Ni₅Ge₃ ending in Ge, Ni at 0.5 Å, NiGe at 1.0 Å, NiGe at 1.5 Å, which ranks 0.65 J/m² behind: contact potential −0.26 eV and work of separation 3.03 J/m², with a bare work function of 4.88 eV for Ni₅Ge₃ and Si–Ni nearest across (its joined cell's furthest atom, of Ni, moved 0.36 Å)", "another pair of endings ties with the first, in this ranking or in the potential's alone, so its values could have come first"], "bonding": "shortest distance across 2.23 Å (Si–Ni, the film's atom first); contacts within 1.17 times their covalent radii and 0.7 Å of both atoms' shortest: Si–Ni 22.5 per nm² at 2.23–2.46 Å, Ni–Ni 28.1 per nm² at 2.41–2.83 Å, Ni–Ge 5.6 per nm² at 2.42–2.68 Å, Si–Ge 2.8 per nm² at 2.51 Å", "structure": {"cell_A": [[6.298, 0.0, 0.0], [2.779, 5.652, 0.0], [0.0, 0.0, 43.2]], "symbols": "Ge Ni Ni Ge Ni Ge Ni Ni Ge Ni Ni Ge Ni Ge Ni Ni Ge Ni Ni Ge Ni Ge Ni Ni Ge Ni Ni Ge Ni Ge Ni Ni Ge Ni Ni Ge Ni Ge Ni Ni Ge Ni Ni Ge Ni Ge Ni Ni Si Ni Ni Si Si Ni Ni Si Si Ni Ni Si Si Ni Ni Si Si Ni Ni Si Si Ni Ni Si Si Ni Ni Si Si Ni Ni Si Si Ni Ni Si Si Ni Ni Si", "substrate_atoms": 48, "positions_from_the_learned_potential_A": [[1.44, 2.32, 7.36], [5.79, 3.62, 7.86], [5.91, 1.01, 8.28], [3.85, 4.85, 8.26], [3.69, 2.47, 8.38], [3.76, 0.11, 8.34], [8.03, 4.06, 8.93], [1.89, 1.21, 9.47], [6.07, 2.64, 9.91], [2.96, 5.44, 10.54], [4.25, 1.08, 10.54], [2.94, 3.07, 10.82], [7.18, 4.3, 11.32], [5.09, 5.54, 11.46], [1.01, 1.83, 11.75], [5.03, 3.15, 12.0], [5.41, 0.48, 12.57], [3.18, 1.96, 13.13], [6.1, 5.0, 13.44], [7.42, 3.1, 13.66], [1.21, 0.66, 13.93], [4.07, 3.89, 14.18], [5.39, 1.98, 14.36], [8.3, 5.03, 14.72], [3.3, 0.82, 15.26], [6.39, 3.85, 15.81], [4.11, 5.11, 16.17], [6.5, 1.48, 16.34], [4.36, 2.62, 16.6], [2.21, 3.77, 16.87], [4.6, 0.15, 17.09], [2.33, 1.43, 17.4], [5.5, 4.35, 17.93], [0.4, 0.29, 18.51], [3.39, 3.38, 18.81], [4.67, 1.42, 19.01], [7.56, 4.59, 19.36], [1.35, 2.23, 19.61], [2.63, 0.26, 19.58], [5.57, 3.33, 20.16], [3.36, 4.67, 20.79], [3.58, 2.16, 21.06], [7.74, 3.57, 21.83], [6.18, 5.27, 21.61], [1.53, 1.05, 21.7], [5.65, 1.76, 22.02], [4.55, 3.54, 22.97], [2.8, 5.46, 23.06], [5.04, 3.36, 35.84], [4.64, 1.15, 35.5], [5.09, 5.35, 34.84], [2.82, 1.98, 34.39], [5.35, 1.59, 33.36], [5.89, 3.89, 32.86], [3.59, 2.45, 32.18], [3.04, 0.15, 31.61], [5.08, 3.38, 30.71], [4.52, 1.07, 30.16], [5.03, 5.31, 29.46], [2.81, 1.97, 28.9], [5.31, 1.57, 28.0], [5.86, 3.92, 27.39], [3.65, 2.48, 26.76], [3.09, 0.24, 26.17], [5.11, 3.46, 25.23], [4.54, 1.2, 24.68], [5.16, 5.64, 23.99], [2.81, 2.13, 23.27], [0.5, 0.53, 35.84], [2.88, 3.98, 35.5], [6.85, 2.53, 34.84], [7.36, 4.81, 34.39], [3.59, 4.42, 33.36], [1.35, 1.06, 32.86], [8.13, 5.28, 32.18], [7.58, 2.98, 31.61], [0.54, 0.56, 30.71], [2.76, 3.9, 30.16], [6.79, 2.49, 29.46], [7.35, 4.8, 28.9], [3.55, 4.39, 28.0], [1.32, 1.02, 27.44], [8.13, 5.29, 26.76], [7.58, 2.95, 26.23], [0.53, 0.5, 25.29], [2.79, 3.81, 24.84], [6.87, 2.39, 24.0], [7.18, 4.65, 23.85]], "relaxed_positions_A": [[1.44, 2.32, 7.36], [5.79, 3.62, 7.86], [5.91, 1.01, 8.28], [3.85, 4.85, 8.26], [3.69, 2.47, 8.38], [3.76, 0.11, 8.34], [8.03, 4.06, 8.93], [1.89, 1.21, 9.47], [6.07, 2.64, 9.91], [2.96, 5.44, 10.54], [4.25, 1.08, 10.54], [2.94, 3.07, 10.82], [7.18, 4.3, 11.32], [5.09, 5.54, 11.46], [1.01, 1.83, 11.75], [5.03, 3.15, 12.0], [5.41, 0.48, 12.57], [3.18, 1.96, 13.13], [6.1, 5.0, 13.44], [7.42, 3.1, 13.66], [1.21, 0.66, 13.93], [4.07, 3.89, 14.18], [5.39, 1.98, 14.36], [8.3, 5.03, 14.72], [3.3, 0.82, 15.26], [6.39, 3.85, 15.81], [4.11, 5.11, 16.17], [6.5, 1.48, 16.34], [4.36, 2.62, 16.6], [2.21, 3.77, 16.87], [4.6, 0.15, 17.09], [2.33, 1.43, 17.4], [5.48, 4.37, 17.93], [0.4, 0.28, 18.52], [3.37, 3.37, 18.81], [4.67, 1.42, 19.02], [7.55, 4.61, 19.4], [1.35, 2.23, 19.63], [2.63, 0.27, 19.6], [5.57, 3.33, 20.15], [3.38, 4.66, 20.8], [3.59, 2.17, 21.08], [7.75, 3.55, 21.84], [6.21, 5.27, 21.62], [1.56, 1.03, 21.75], [5.67, 1.77, 22.03], [4.58, 3.55, 23.0], [2.8, 5.45, 23.08], [5.05, 3.35, 35.92], [4.65, 1.14, 35.58], [5.11, 5.34, 34.92], [2.84, 1.97, 34.47], [5.37, 1.59, 33.44], [5.9, 3.88, 32.94], [3.6, 2.45, 32.26], [3.06, 0.14, 31.69], [5.09, 3.37, 30.79], [4.54, 1.07, 30.24], [5.05, 5.31, 29.54], [2.82, 1.96, 28.98], [5.33, 1.56, 28.08], [5.88, 3.91, 27.45], [3.66, 2.47, 26.83], [3.1, 0.23, 26.22], [5.11, 3.45, 25.27], [4.55, 1.18, 24.72], [5.15, 5.64, 24.05], [2.83, 2.13, 23.3], [0.52, 0.52, 35.92], [2.89, 3.97, 35.58], [6.87, 2.52, 34.92], [7.38, 4.8, 34.47], [3.61, 4.41, 33.44], [1.36, 1.05, 32.94], [8.14, 5.27, 32.26], [7.59, 2.97, 31.69], [0.55, 0.55, 30.79], [2.78, 3.89, 30.24], [6.81, 2.48, 29.54], [7.36, 4.79, 28.98], [3.56, 4.37, 28.08], [1.33, 1.0, 27.51], [8.13, 5.27, 26.83], [7.59, 2.93, 26.27], [0.52, 0.47, 25.34], [2.79, 3.81, 24.89], [6.89, 2.37, 24.05], [7.17, 4.63, 23.85]], "largest_force_eV_per_A": 0.013}, "run_times": ["structure search with the learned potential PET-MAD and D3 (88 atoms): 273 s on 16 vCPUs (AMD EPYC).", "r²SCAN+rVV10 relaxation of a slab in our DFT code, 7 runs (40 to 88 atoms): 51 to 380 s each on 16 vCPUs (AMD EPYC, Intel Xeon).", "r²SCAN+rVV10 single point of a slab in our DFT code, 7 runs (40 to 88 atoms): 48 to 326 s each on 16 vCPUs (AMD EPYC, Intel Xeon)."]}